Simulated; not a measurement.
{"formula": "K2CdMnCl6", "space_group": "Fm-3m", "property": "magnetic ground state among collinear orders", "method": {"name": "r²SCAN+U+rVV10 (U = 1.7 eV on Mn)", "program": "dft", "known_error": "On oxides and halides with a U in our tests, it told rightly whether a magnet has a net moment or is an antiferromagnet in 158 of 184, missed measured ordered moments by 0.3 μB on average, and gave an order to 10 of 11 that really have none. Its competing phases and elements may have used any of our builds. Put on one zero, their energies agreed within 0.13 meV per atom in nine of ten, but about one magnetic run in fifty ended in another state."}, "notes": ["The moments are spins alone, and a site's is that within a sphere whose radius is about 0.4 of its atom's shortest bond.", "In our tests on five chlorides and bromides, the gap in r²SCAN with a U was up to 1.5 eV too narrow."], "caution": "Some of these results are doubtful; see the notes after them.", "values": {"magnetic_order": "antiferromagnetic", "kind_of_order_is_decided_in_this_method": true, "net_moment_μB_per_formula_unit": 0.0, "site_moments_μB": {"Mn": [4.44, -4.44]}, "list_of_orders": [{"order": "the ground state's order (spins opposed in 2/3 of the Mn–Mn pairs at 7.18 Å)", "energy_meV_per_magnetic_atom": -9.4}, {"order": "spins opposed in half of the Mn–Mn pairs at 7.18 Å", "energy_meV_per_magnetic_atom": -6.4}, {"order": "parallel spins", "energy_meV_per_magnetic_atom": 0}]}, "structure": {"cell": {"a": 10.156}, "sites": [["K", "8c", 0.25, 0.25, 0.25], ["Cd", "4a", 0, 0, 0], ["Mn", "4b", 0.5, 0.5, 0.5], ["Cl", "24e", 0.2543, 0, 0]], "relaxed_in": "r²SCAN+U+rVV10 (U = 1.7 eV on Mn)", "starting_structure": "a calculated one from the Open Quantum Materials Database"}, "ground_state": {"method": "r²SCAN+U+rVV10", "program": "dft", "energy_above_hull_meV_per_atom": 48}, "notes_on_the_results": {"notes": ["By their coarse meshes of k-points, the list's energies can be several meV off.", "Spins are opposed in 2/3 of the Mn–Mn pairs at 7.18 Å and in none at 10.16 Å. The spins form alternating (100) layers, 5.1 Å apart. With its spins parallel, the net moment is 5.00 μB per formula unit, which counts the spin outside the spheres too.", "This is the lowest state found from three collinear starts. The list's distances and energies, per Mn, are from rougher runs with fewer k-points, on the structure relaxed from parallel spins. With the two compared states relaxed and with the full k-points, this state lies 9.6 meV per Mn below parallel spins."]}}